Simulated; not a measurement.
{"formula": "Ca6Bi3As", "space_group": "P2_1/c", "property": "relaxed structure and formation energy", "method": {"name": "r²SCAN+rVV10", "program": "our DFT code"}, "notes": ["A learned potential took the relaxation's first steps, and DFT finished it. No distortion of lower symmetry was looked for, except any that an order of spins or orbitals brings, so the crystal may be unstable against one.", "The values with spin–orbit coupling rest on a further run, with no atom moved. All the others leave it out. In our tests on six compounds, our DFT code and VASP differed by 0.01 eV per atom on average in the coupling's effect on the formation energy.", "The hull is built from a list of measured and predicted phases of these elements, in the same method. Most of those were relaxed by a learned potential and then loosely by DFT, which in a few left the potential's cell as it was.", "Without spin–orbit coupling, which lowers free atoms of Tl, Pb, Bi and Po, the cohesive energy is too high.", "A label such as Ca1 counts that element's sites, in the structure's order.", "The formation energy is relative to fcc Ca, rhombohedral Bi and grey As.", "Our list of phases has no other structure of this formula, so none was compared.", "Its two gaps alone don't show whether spin–orbit coupling has inverted the bands.", "Without spin–orbit coupling, the gap in r²SCAN+rVV10 of a compound of Pb, Bi or Po can be far wider than the real one, as it is in PbTe and Bi₂Te₃.", "With spin–orbit coupling a gap in r²SCAN+rVV10 is usually too narrow, unless the bands are inverted, so it needn't be nearer the real one than the gap without."], "structure": {"cell": {"a": 7.702, "b": 8.219, "c": 13.266, "beta": 124.88}, "sites": [["Ca", "4e", 0.1333, 0.1802, 0.4385], ["Ca", "4e", 0.2488, 0.7022, 0.4267], ["Ca", "4e", 0.4003, 0.07, 0.2593], ["Bi", "2a", 0, 0, 0], ["Bi", "4e", 0.2228, 0.0755, 0.7468], ["As", "2d", 0.5, 0, 0.5]], "relaxed_in": "r²SCAN+rVV10", "before_relaxation": {"source": "a calculated one from the Alexandria database", "space_group": "P2_1/c", "cell": {"a": 7.752, "b": 8.302, "c": 13.375, "beta": 124.68}, "sites": [["Ca", "4e", 0.1332, 0.1789, 0.4392], ["Ca", "4e", 0.2506, 0.7022, 0.4267], ["Ca", "4e", 0.4002, 0.0684, 0.2596], ["Bi", "2a", 0, 0, 0], ["Bi", "4e", 0.2207, 0.0775, 0.7463], ["As", "2d", 0.5, 0, 0.5]]}}, "values": {"formation_energy_eV_per_atom": -1.077, "energy_above_hull_meV_per_atom": 63, "cohesive_energy_eV_per_atom": 3.48, "band_gap_eV": 0.98, "gap_is_direct": true, "least_direct_gap_eV": 0.98, "density_g_per_cm3": 4.54, "volume_Å3_per_atom": 34.45, "magnetic_order": "none", "formation_energy_with_spin_orbit_eV_per_atom": -1.062, "band_gap_with_spin_orbit_eV": 0.72, "least_direct_gap_with_spin_orbit_eV": 0.72, "dimensions_of_bonding": 3, "is_polar": false, "nearest_neighbours_Å": {"Ca–As": 2.86, "Ca–Bi": 3.08}, "neighbours": {"Ca1": "1 As at 2.86 Å and 4 Bi (2 at 3.10 to 3.20 and 2 at 3.60 to 3.84 Å)", "Ca2": "1 As at 2.92 Å, 4 Bi (3 at 3.08 to 3.50 and 1 at 4.03 Å) and 4 Ca at 3.91 to 4.13 Å", "Ca3": "1 As at 2.88 Å and 3 Bi (1 at 3.09 and 2 at 3.18 Å) [CaAsBi₃, with angles of 89 to 136°]", "Bi1": "6 Ca (2 at 3.08, 2 at 3.09 and 2 at 3.10 Å) [octahedron, angles 82 to 98°]", "Bi2": "8 Ca at 3.18 to 4.03 Å", "As": "6 Ca (2 at 2.86, 2 at 2.88 and 2 at 2.92 Å) [AsCa₆ octahedron, angles 85 to 95°]"}, "lowest_mixture_of_other_formulas": [{"formula": "Ca3Bi2", "space_group": "Pnma", "share_of_atoms": 0.5, "formation_energy_eV_per_atom": -1.056, "structure_is_from": "our own calculations"}, {"formula": "Ca3BiAs", "space_group": "Pmmn", "share_of_atoms": 0.5, "formation_energy_eV_per_atom": -1.224, "structure_is_from": "Alexandria"}], "energy_above_that_mixture_meV_per_atom": 63}, "notes_on_the_results": {"notes": ["No moments survive from a start with parallel spins.", "The band gap is direct, at Γ."], "on_the_method": {"known_error": "On compounds with a large volume per atom in our tests, it missed measured formation enthalpies by 0.06 eV per atom and volumes by 1.7% on average. Its competing phases and elements may have used any of our builds. Put on one zero, their energies agreed within 0.13 meV per atom in nine of ten, but about one magnetic run in fifty ended in another state."}}, "run_times": {"relaxation_and_ground_state": ["The learned potential PET-MAD, first guess at the structure, which DFT may not use (20 atoms): 14 s on 4 vCPUs (AMD EPYC).", "Our DFT code, r²SCAN+rVV10 single point, 2 runs (20 atoms): 14 s (18 k-points, spin-polarised) and 16 s (60 k-points) on 16 vCPUs (AMD EPYC).", "Our DFT code, r²SCAN+rVV10 single point (20 atoms, 24 k-points): 25 s on 4 vCPUs (AMD EPYC).", "Our DFT code, r²SCAN+rVV10 relaxation (20 atoms, 36 k-points, 6 steps): 26 s on 16 vCPUs (AMD EPYC).", "Our DFT code, r²SCAN+rVV10 single point with band energies, 2 runs (20 atoms, 36 k-points): 13 s (bands at 5 k-points) and 39 s (bands at 93 k-points) on 16 vCPUs (AMD EPYC).", "Our DFT code, r²SCAN+rVV10+SOC single point with band energies, 2 runs (20 atoms, 24 k-points): 39 s (bands at 13 k-points) and 42 s (with a search for the band edges over many further k-points) on 16 vCPUs (AMD EPYC).", "Together these used 53 vCPU-minutes."]}}